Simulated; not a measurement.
{"material": "amorphous Zn₀.₉Hf₀.₁O₁.₁ on 4H-SiC", "family": "amorphous insulators on GaN and silicon carbide", "design": {"channel": "4H-SiC", "host": "Zn", "guest": "Hf", "share": 0.1, "nitrogen": 0}, "what": "one periodic stack of amorphous Zn₀.₉Hf₀.₁O₁.₁ and 4H-SiC(0001), with two interfaces", "formula": "Hf6Zn54C120H24O78Si120", "method": "Quenched from the melt with the learned potential PET-MAD, and partly relaxed in r²SCAN with the channel's inner planes held. The barriers use this stack's line-up, HSE06 edges for the channel, and dielectric-dependent PBE0 edges for the vibrating glass. The channel is two mirrored halves, whose backs are capped with hydrogen and face each other across a gap.", "check_against_measurements": {"summary": "Barriers for holes were compared with 18 photoemission values from three groups, mostly of simple oxides on GaN. A change of insulator within one group's values was 0.63 eV off, against 1.03 eV for predicting no change, but among the metal oxides alone it was hardly better than predicting no change. Barriers for electrons failed the same check (1.6 eV off, no better than no change), and oxynitrides, the interface's own dipole and the other properties are unchecked.", "properties": {"barrier for holes": {"bar": "missed, with an error in a change of 0.63 eV, where 0.5 was allowed and predicting no change gives 1.03", "least_change_taken_as_resolved": "0.65 eV"}}, "failed": {"barrier for electrons": "an error in a change of 1.63 eV, against a bar of 0.50 and 1.60 for predicting no change"}}, "known_limit": "Against 12 measured cases on GaN and SiC, ten of this method's conduction edges were within about 0.8 eV, as often high as low. MgO's was about 3 eV too low, and that of an oxide of Al and Ti 1.5 eV too high. So a change in the barrier for electrons between insulators was no better than predicting none.", "caveats": ["By our own rule, a cell is partly crystallised if its cations' strongest Bragg peak is over half a perfect crystal's. Glassy ones have 0.15 to 0.4 of it, and some lie between.", "The hybrid's gaps of these glasses can miss those of real films by about 2 eV either way. Silica's is 9.9 eV against a measured 8.9 (Afanas'ev and Stesmans, 2000), and MgO's barriers on GaN are 2.3 eV for holes and 0.1 for electrons, against a measured 1.2 and 2.8 (Supardan and colleagues, 2019)."], "quench_ps": 15.0, "partly_crystallised": false, "strongest_bragg_peak_of_the_cations": 0.332, "barriers_ev": {"electrons": -1.661, "holes": 1.903}, "r2scan_gap_at_one_k_point_ev": 1.138, "largest_force_left_ev_angstrom": 0.068, "structure_from_learned_potential": {"lattice_angstrom": [[9.228, 5.328, 0.0], [-9.228, 5.328, 0.0], [0.0, 0.0, 48.651]], "sites_fractional": [["Si", 0.0021, 0.507, 0.5637], ["Si", 0.1668, 0.8392, 0.5641], ["Si", 0.0025, 0.0038, 0.5646], ["Si", 0.1657, 0.3372, 0.5624], ["Si", 0.3343, 0.674, 0.5636], ["Si", 0.3331, 0.1711, 0.5641], ["Si", 0.4994, 0.505, 0.5624], ["Si", 0.6666, 0.8362, 0.5646], ["Si", 0.5013, 0.0034, 0.5631], ["Si", 0.6701, 0.3371, 0.5619], ["Si", 0.8339, 0.6709, 0.5635], ["Si", 0.8355, 0.1699, 0.5628], ["C", 0.1682, 0.6731, 0.5506], ["C", 0.3344, 0.005, 0.551], ["C", 0.1672, 0.17, 0.5508], ["C", 0.3324, 0.5049, 0.5503], ["C", 0.5018, 0.8372, 0.5506], ["C", 0.4999, 0.3365, 0.5506], ["C", 0.6667, 0.6706, 0.5505], ["C", 0.8347, 0.0019, 0.5513], ["C", 0.6683, 0.1685, 0.5499], ["C", 0.8355, 0.5051, 0.5501], ["C", 0.0009, 0.8378, 0.5507], ["C", 0.0, 0.3378, 0.5502], ["Si", 0.1669, 0.668, 0.5118], ["Si", 0.3333, 0.0008, 0.5119], ["Si", 0.1666, 0.1667, 0.5118], ["Si", 0.333, 0.5009, 0.5115], ["Si", 0.5004, 0.8338, 0.5118], ["Si", 0.4996, 0.3336, 0.5116], ["Si", 0.6668, 0.6676, 0.5117], ["Si", 0.8335, 0.9999, 0.512], ["Si", 0.6669, 0.1666, 0.5114], ["Si", 0.834, 0.5012, 0.5115], ["Si", 0.0001, 0.8342, 0.5119], ["Si", 0.9998, 0.3342, 0.5115], ["C", 0.1667, 0.5, 0.4987], ["C", 0.3333, 0.8333, 0.4987], ["C", 0.1667, 1.0, 0.4987], ["C", 0.3333, 0.3333, 0.4987], ["C", 0.5, 0.6667, 0.4987], ["C", 0.5, 0.1667, 0.4987], ["C", 0.6667, 0.5, 0.4987], ["C", 0.8333, 0.8333, 0.4987], ["C", 0.6667, 1.0, 0.4987], ["C", 0.8333, 0.3333, 0.4987], ["C", 0.0, 0.6667, 0.4987], ["C", 0.0, 0.1667, 0.4987], ["Si", 0.1667, 0.5, 0.4598], ["Si", 0.3333, 0.8333, 0.4598], ["Si", 0.1667, 1.0, 0.4598], ["Si", 0.3333, 0.3333, 0.4598], ["Si", 0.5, 0.6667, 0.4598], ["Si", 0.5, 0.1667, 0.4598], ["Si", 0.6667, 0.5, 0.4598], ["Si", 0.8333, 0.8333, 0.4598], ["Si", 0.6667, 1.0, 0.4598], ["Si", 0.8333, 0.3333, 0.4598], ["Si", 0.0, 0.6667, 0.4598], ["Si", 0.0, 0.1667, 0.4598], ["C", 0.1667, 0.6667, 0.4468], ["C", 0.3333, 0.0, 0.4468], ["C", 0.1667, 0.1667, 0.4468], ["C", 0.3333, 0.5, 0.4468], ["C", 0.5, 0.8333, 0.4468], ["C", 0.5, 0.3333, 0.4468], ["C", 0.6667, 0.6667, 0.4468], ["C", 0.8333, 0.0, 0.4468], ["C", 0.6667, 0.1667, 0.4468], ["C", 0.8333, 0.5, 0.4468], ["C", 0.0, 0.8333, 0.4468], ["C", 0.0, 0.3333, 0.4468], ["Si", 0.1667, 0.6667, 0.408], ["Si", 0.3333, 0.0, 0.408], ["Si", 0.1667, 0.1667, 0.408], ["Si", 0.3333, 0.5, 0.408], ["Si", 0.5, 0.8333, 0.408], ["Si", 0.5, 0.3333, 0.408], ["Si", 0.6667, 0.6667, 0.408], ["Si", 0.8333, 0.0, 0.408], ["Si", 0.6667, 0.1667, 0.408], ["Si", 0.8333, 0.5, 0.408], ["Si", 0.0, 0.8333, 0.408], ["Si", 0.0, 0.3333, 0.408], ["C", 1.0, 0.5, 0.3952], ["C", 0.1667, 0.8333, 0.3952], ["C", 0.0, 0.0, 0.3952], ["C", 0.1667, 0.3333, 0.3952], ["C", 0.3333, 0.6667, 0.3952], ["C", 0.3333, 0.1667, 0.3952], ["C", 0.5, 0.5, 0.3952], ["C", 0.6667, 0.8333, 0.3952], ["C", 0.5, 1.0, 0.3952], ["C", 0.6667, 0.3333, 0.3952], ["C", 0.8333, 0.6667, 0.3952], ["C", 0.8333, 0.1667, 0.3952], ["Si", 1.0, 0.5, 0.3563], ["Si", 0.1667, 0.8333, 0.3563], ["Si", 0.0, 0.0, 0.3563], ["Si", 0.1667, 0.3333, 0.3563], ["Si", 0.3333, 0.6667, 0.3563], ["Si", 0.3333, 0.1667, 0.3563], ["Si", 0.5, 0.5, 0.3563], ["Si", 0.6667, 0.8333, 0.3563], ["Si", 0.5, 1.0, 0.3563], ["Si", 0.6667, 0.3333, 0.3563], ["Si", 0.8333, 0.6667, 0.3563], ["Si", 0.8333, 0.1667, 0.3563], ["C", 0.1667, 0.6667, 0.3433], ["C", 0.3333, 0.0, 0.3433], ["C", 0.1667, 0.1667, 0.3433], ["C", 0.3333, 0.5, 0.3433], ["C", 0.5, 0.8333, 0.3433], ["C", 0.5, 0.3333, 0.3433], ["C", 0.6667, 0.6667, 0.3433], ["C", 0.8333, 0.0, 0.3433], ["C", 0.6667, 0.1667, 0.3433], ["C", 0.8333, 0.5, 0.3433], ["C", 0.0, 0.8333, 0.3433], ["C", 0.0, 0.3333, 0.3433], ["H", 0.1667, 0.6667, 0.3213], ["H", 0.3333, 0.0, 0.3213], ["H", 0.1667, 0.1667, 0.3213], ["H", 0.3333, 0.5, 0.3213], ["H", 0.5, 0.8333, 0.3213], ["H", 0.5, 0.3333, 0.3213], ["H", 0.6667, 0.6667, 0.3213], ["H", 0.8333, 0.0, 0.3213], ["H", 0.6667, 0.1667, 0.3213], ["H", 0.8333, 0.5, 0.3213], ["H", 0.0, 0.8333, 0.3213], ["H", 0.0, 0.3333, 0.3213], ["Si", 0.003, 0.5035, 0.9994], ["Si", 0.1699, 0.8372, 0.9995], ["Si", 0.9995, 0.9996, 0.0003], ["Si", 0.168, 0.3399, 0.9993], ["Si", 0.336, 0.6724, 0.9995], ["Si", 0.3297, 0.1706, 0.9997], ["Si", 0.5024, 0.5046, 0.9987], ["Si", 0.6652, 0.8346, 0.9984], ["Si", 0.5016, 0.0046, 0.0008], ["Si", 0.6635, 0.3362, 0.0009], ["Si", 0.8337, 0.6684, 0.9996], ["Si", 0.8327, 0.1714, 0.9997], ["C", 0.1685, 0.6696, 0.0124], ["C", 0.3334, 0.0037, 0.0131], ["C", 0.1635, 0.1701, 0.0127], ["C", 0.3353, 0.5044, 0.0119], ["C", 0.5009, 0.8364, 0.0129], ["C", 0.4987, 0.3374, 0.0129], ["C", 0.668, 0.6697, 0.0126], ["C", 0.8323, 0.0025, 0.0118], ["C", 0.6681, 0.1713, 0.0131], ["C", 0.8342, 0.5018, 0.0124], ["C", 0.0013, 0.8345, 0.0126], ["C", 0.0004, 0.3363, 0.0129], ["Si", 0.1672, 0.6672, 0.0515], ["Si", 0.3331, 0.0005, 0.0516], ["Si", 0.166, 0.1674, 0.0515], ["Si", 0.3337, 0.5007, 0.0513], ["Si", 0.5001, 0.8335, 0.0516], ["Si", 0.4997, 0.3343, 0.0516], ["Si", 0.6668, 0.6671, 0.0513], ["Si", 0.8329, 0.0004, 0.0512], ["Si", 0.6672, 0.1676, 0.0519], ["Si", 0.8336, 0.5003, 0.0515], ["Si", 0.0003, 0.8335, 0.0516], ["Si", 0.0001, 0.3337, 0.0516], ["C", 0.1667, 0.5, 0.0646], ["C", 0.3333, 0.8333, 0.0646], ["C", 0.1667, 1.0, 0.0646], ["C", 0.3333, 0.3333, 0.0646], ["C", 0.5, 0.6667, 0.0646], ["C", 0.5, 0.1667, 0.0646], ["C", 0.6667, 0.5, 0.0646], ["C", 0.8333, 0.8333, 0.0646], ["C", 0.6667, 1.0, 0.0646], ["C", 0.8333, 0.3333, 0.0646], ["C", 0.0, 0.6667, 0.0646], ["C", 0.0, 0.1667, 0.0646], ["Si", 0.1667, 0.5, 0.1035], ["Si", 0.3333, 0.8333, 0.1035], ["Si", 0.1667, 1.0, 0.1035], ["Si", 0.3333, 0.3333, 0.1035], ["Si", 0.5, 0.6667, 0.1035], ["Si", 0.5, 0.1667, 0.1035], ["Si", 0.6667, 0.5, 0.1035], ["Si", 0.8333, 0.8333, 0.1035], ["Si", 0.6667, 1.0, 0.1035], ["Si", 0.8333, 0.3333, 0.1035], ["Si", 0.0, 0.6667, 0.1035], ["Si", 0.0, 0.1667, 0.1035], ["C", 0.1667, 0.6667, 0.1165], ["C", 0.3333, 0.0, 0.1165], ["C", 0.1667, 0.1667, 0.1165], ["C", 0.3333, 0.5, 0.1165], ["C", 0.5, 0.8333, 0.1165], ["C", 0.5, 0.3333, 0.1165], ["C", 0.6667, 0.6667, 0.1165], ["C", 0.8333, 0.0, 0.1165], ["C", 0.6667, 0.1667, 0.1165], ["C", 0.8333, 0.5, 0.1165], ["C", 0.0, 0.8333, 0.1165], ["C", 0.0, 0.3333, 0.1165], ["Si", 0.1667, 0.6667, 0.1553], ["Si", 0.3333, 0.0, 0.1553], ["Si", 0.1667, 0.1667, 0.1553], ["Si", 0.3333, 0.5, 0.1553], ["Si", 0.5, 0.8333, 0.1553], ["Si", 0.5, 0.3333, 0.1553], ["Si", 0.6667, 0.6667, 0.1553], ["Si", 0.8333, 0.0, 0.1553], ["Si", 0.6667, 0.1667, 0.1553], ["Si", 0.8333, 0.5, 0.1553], ["Si", 0.0, 0.8333, 0.1553], ["Si", 0.0, 0.3333, 0.1553], ["C", 1.0, 0.5, 0.1681], ["C", 0.1667, 0.8333, 0.1681], ["C", 0.0, 0.0, 0.1681], ["C", 0.1667, 0.3333, 0.1681], ["C", 0.3333, 0.6667, 0.1681], ["C", 0.3333, 0.1667, 0.1681], ["C", 0.5, 0.5, 0.1681], ["C", 0.6667, 0.8333, 0.1681], ["C", 0.5, 1.0, 0.1681], ["C", 0.6667, 0.3333, 0.1681], ["C", 0.8333, 0.6667, 0.1681], ["C", 0.8333, 0.1667, 0.1681], ["Si", 1.0, 0.5, 0.207], ["Si", 0.1667, 0.8333, 0.207], ["Si", 0.0, 0.0, 0.207], ["Si", 0.1667, 0.3333, 0.207], ["Si", 0.3333, 0.6667, 0.207], ["Si", 0.3333, 0.1667, 0.207], ["Si", 0.5, 0.5, 0.207], ["Si", 0.6667, 0.8333, 0.207], ["Si", 0.5, 1.0, 0.207], ["Si", 0.6667, 0.3333, 0.207], ["Si", 0.8333, 0.6667, 0.207], ["Si", 0.8333, 0.1667, 0.207], ["C", 0.1667, 0.6667, 0.22], ["C", 0.3333, 0.0, 0.22], ["C", 0.1667, 0.1667, 0.22], ["C", 0.3333, 0.5, 0.22], ["C", 0.5, 0.8333, 0.22], ["C", 0.5, 0.3333, 0.22], ["C", 0.6667, 0.6667, 0.22], ["C", 0.8333, 0.0, 0.22], ["C", 0.6667, 0.1667, 0.22], ["C", 0.8333, 0.5, 0.22], ["C", 0.0, 0.8333, 0.22], ["C", 0.0, 0.3333, 0.22], ["H", 0.1667, 0.6667, 0.242], ["H", 0.3333, 0.0, 0.242], ["H", 0.1667, 0.1667, 0.242], ["H", 0.3333, 0.5, 0.242], ["H", 0.5, 0.8333, 0.242], ["H", 0.5, 0.3333, 0.242], ["H", 0.6667, 0.6667, 0.242], ["H", 0.8333, 0.0, 0.242], ["H", 0.6667, 0.1667, 0.242], ["H", 0.8333, 0.5, 0.242], ["H", 0.0, 0.8333, 0.242], ["H", 0.0, 0.3333, 0.242], ["Zn", 0.9833, 0.8271, 0.6207], ["O", 0.6858, 0.883, 0.7541], ["Zn", 0.9627, 0.8862, 0.873], ["O", 0.6645, 0.8361, 0.5987], ["O", 0.3839, 0.6949, 0.7238], ["O", 0.7094, 0.3663, 0.7446], ["Zn", 0.6623, 0.82, 0.6689], ["Hf", 0.3562, 0.3109, 0.766], ["O", 0.0246, 0.5476, 0.7439], ["Zn", 0.6847, 0.467, 0.777], ["O", 0.5126, 0.2959, 0.7882], ["O", 0.7878, 0.7908, 0.854], ["O", 0.1727, 0.5066, 0.6441], ["O", 0.0107, 0.0106, 0.5988], ["Zn", 0.003, 0.8313, 0.9475], ["Zn", 0.8111, 0.8198, 0.731], ["O", 0.0102, 0.5147, 0.5971], ["O", 0.6527, 0.5108, 0.6409], ["O", 0.8465, 0.6129, 0.7959], ["O", 0.4812, 0.5002, 0.6943], ["Zn", 0.5405, 0.1687, 0.74], ["O", 0.1188, 0.5991, 0.9063], ["Zn", 0.4403, 0.5809, 0.8232], ["Hf", 0.6533, 0.1741, 0.6736], ["Zn", 0.4582, 0.3177, 0.8263], ["Zn", 0.6746, 0.6766, 0.6201], ["Zn", 0.3506, 0.8647, 0.9464], ["O", 0.4203, 0.256, 0.7309], ["O", 0.5658, 0.5157, 0.8408], ["O", 0.8394, 0.1728, 0.5969], ["O", 0.3252, 0.3627, 0.6474], ["O", 0.8417, 0.8618, 0.6457], ["O", 0.1716, 0.8358, 0.9656], ["Zn", 0.2663, 0.7102, 0.8156], ["O", 0.6314, 0.3403, 0.6887], ["O", 0.6672, 0.0024, 0.8161], ["Zn", 0.9951, 0.3237, 0.6706], ["O", 0.4841, 0.6926, 0.6515], ["O", 0.4932, 0.5063, 0.5964], ["Zn", 0.3819, 0.8747, 0.725], ["Hf", 0.3073, 0.6802, 0.8871], ["O", 0.3299, 0.5446, 0.9152], ["Zn", 0.8342, 0.518, 0.6444], ["O", 0.0139, 0.7005, 0.6475], ["O", 0.0078, 0.5009, 0.9656], ["O", 0.0984, 0.0992, 0.7046], ["Zn", 0.1969, 0.5403, 0.7332], ["O", 0.6564, 0.3357, 0.9667], ["Zn", 0.5241, 0.3513, 0.6142], ["O", 0.0095, 0.8177, 0.9083], ["Zn", 0.5003, 0.6795, 0.7536], ["Zn", 0.3272, 0.5097, 0.6158], ["O", 0.3374, 0.6807, 0.5975], ["Zn", 0.4957, 0.3596, 0.6641], ["O", 0.7868, 0.4342, 0.9188], ["Zn", 0.1648, 0.1949, 0.6225], ["O", 0.5079, 0.0142, 0.9677], ["Zn", 0.9921, 0.576, 0.7829], ["O", 0.8004, 0.6429, 0.7157], ["Zn", 0.5557, 0.909, 0.7834], ["O", 0.5121, 0.5182, 0.9649], ["Zn", 0.509, 0.006, 0.8946], ["O", 0.8313, 0.3324, 0.6459], ["Zn", 0.3686, 0.0504, 0.7909], ["Zn", 0.1748, 0.8126, 0.6729], ["O", 0.4274, 0.7006, 0.7919], ["O", 0.0982, 0.5247, 0.8056], ["O", 0.6505, 0.8234, 0.9653], ["O", 0.4322, 0.1226, 0.8302], ["Hf", 0.3284, 0.515, 0.6734], ["O", 0.64, 0.6285, 0.9142], ["Zn", 0.6881, 0.5194, 0.9424], ["Zn", 0.171, 0.5171, 0.942], ["Zn", 0.872, 0.3483, 0.7327], ["O", 0.3313, 0.1768, 0.5988], ["O", 0.1941, 0.8517, 0.7111], ["Zn", 0.7883, 0.6161, 0.8322], ["Zn", 0.7785, 0.9191, 0.8279], ["O", 0.6597, 0.0197, 0.6471], ["Zn", 0.7298, 0.0373, 0.7219], ["O", 0.4575, 0.9906, 0.7621], ["O", 0.3889, 0.0357, 0.9207], ["Zn", 0.5936, 0.0957, 0.8375], ["O", 0.2267, 0.0923, 0.7705], ["Zn", 0.1698, 0.0155, 0.7306], ["O", 0.8118, 0.5462, 0.8682], ["Zn", 0.996, 0.3526, 0.6185], ["Zn", 0.9598, 0.0165, 0.6755], ["Zn", 0.2498, 0.9559, 0.8441], ["O", 0.1666, 0.8482, 0.5978], ["O", 0.7793, 0.9175, 0.6993], ["O", 0.6718, 0.333, 0.5951], ["Zn", 0.4861, 0.8483, 0.6267], ["O", 0.1544, 0.0246, 0.8677], ["Zn", 0.0783, 0.2394, 0.7247], ["Zn", 0.0547, 0.9048, 0.7882], ["O", 0.0028, 0.1718, 0.6468], ["Hf", 0.6104, 0.4605, 0.7184], ["O", 0.1621, 0.3395, 0.5964], ["O", 0.8384, 0.6692, 0.9659], ["O", 0.5078, 0.184, 0.6437], ["Hf", 0.5131, 0.6743, 0.9374], ["O", 0.2103, 0.3798, 0.7541], ["O", 0.8359, 0.2417, 0.6976], ["O", 0.5543, 0.0456, 0.708], ["Zn", 0.0058, 0.1644, 0.955], ["O", 0.4782, 0.8236, 0.9129], ["O", 0.3239, 0.178, 0.967], ["Zn", 0.7295, 0.3525, 0.882], ["O", 0.8389, 0.1815, 0.9652], ["O", 0.9332, 0.977, 0.8025], ["O", 0.5034, 0.0052, 0.597], ["Zn", 0.2188, 0.9622, 0.8994], ["Zn", 0.8318, 0.346, 0.9485], ["O", 0.2004, 0.8563, 0.8081], ["O", 0.3154, 0.8551, 0.6447], ["O", 0.3403, 0.6791, 0.9651], ["Zn", 0.9973, 0.7029, 0.7278], ["Zn", 0.8728, 0.0428, 0.7733], ["O", 0.9967, 0.9931, 0.9661], ["Zn", 0.4771, 0.1694, 0.9503], ["O", 0.8329, 0.678, 0.5968], ["O", 0.3373, 0.6416, 0.8483], ["O", 0.151, 0.4171, 0.699], ["Zn", 0.6532, 0.6044, 0.8766], ["O", 0.8972, 0.1814, 0.7468], ["Zn", 0.831, 0.0139, 0.6228], ["O", 0.5449, 0.5225, 0.7551], ["O", 0.9907, 0.8566, 0.7497], ["Zn", 0.1788, 0.4211, 0.7924], ["Zn", 0.6732, 0.1776, 0.6166], ["O", 0.162, 0.3465, 0.9652], ["O", 0.324, 0.3808, 0.8058], ["Zn", 0.1614, 0.6753, 0.6226], ["Zn", 0.9504, 0.6138, 0.9008], ["O", 0.6568, 0.1599, 0.8741], ["Zn", 0.3492, 0.0176, 0.6208], ["O", 0.317, 0.8696, 0.8739]]}, "structure_after_r2scan": {"lattice_angstrom": [[9.228, 5.328, 0.0], [-9.228, 5.328, 0.0], [0.0, 0.0, 48.651]], "sites_fractional": [["Si", 0.001, 0.5024, 0.5636], ["Si", 0.1659, 0.8351, 0.564], ["Si", 0.0013, 0.9993, 0.5643], ["Si", 0.1648, 0.3324, 0.5624], ["Si", 0.3335, 0.6695, 0.5633], ["Si", 0.3327, 0.1664, 0.5639], ["Si", 0.4992, 0.5018, 0.5623], ["Si", 0.6656, 0.8318, 0.5646], ["Si", 0.5012, 0.9993, 0.5631], ["Si", 0.6691, 0.3337, 0.5621], ["Si", 0.8328, 0.6663, 0.5633], ["Si", 0.8343, 0.1656, 0.563], ["C", 0.1672, 0.6691, 0.5507], ["C", 0.334, 0.0009, 0.5511], ["C", 0.1668, 0.1661, 0.5508], ["C", 0.3318, 0.5009, 0.5504], ["C", 0.501, 0.8334, 0.5506], ["C", 0.4995, 0.3335, 0.5507], ["C", 0.6663, 0.6672, 0.5505], ["C", 0.8337, 0.9984, 0.5513], ["C", 0.6677, 0.1656, 0.5501], ["C", 0.8347, 0.5011, 0.5502], ["C", 1.0, 0.8337, 0.5507], ["C", 0.9992, 0.3338, 0.5504], ["Si", 0.1666, 0.6673, 0.5118], ["Si", 0.3333, 0.0001, 0.5119], ["Si", 0.1666, 0.1661, 0.5117], ["Si", 0.3329, 0.5003, 0.5115], ["Si", 0.5003, 0.8332, 0.5117], ["Si", 0.4995, 0.3331, 0.5116], ["Si", 0.6667, 0.667, 0.5117], ["Si", 0.8332, 0.9992, 0.512], ["Si", 0.6669, 0.1661, 0.5114], ["Si", 0.8339, 0.5004, 0.5116], ["Si", 0.0, 0.8334, 0.5118], ["Si", 0.9996, 0.3334, 0.5116], ["C", 0.1667, 0.5, 0.4987], ["C", 0.3333, 0.8333, 0.4987], ["C", 0.1667, 1.0, 0.4987], ["C", 0.3333, 0.3333, 0.4987], ["C", 0.5, 0.6667, 0.4987], ["C", 0.5, 0.1667, 0.4987], ["C", 0.6667, 0.5, 0.4987], ["C", 0.8333, 0.8333, 0.4987], ["C", 0.6667, 1.0, 0.4987], ["C", 0.8333, 0.3333, 0.4987], ["C", 0.0, 0.6667, 0.4987], ["C", 0.0, 0.1667, 0.4987], ["Si", 0.1667, 0.5, 0.4598], ["Si", 0.3333, 0.8333, 0.4598], ["Si", 0.1667, 1.0, 0.4598], ["Si", 0.3333, 0.3333, 0.4598], ["Si", 0.5, 0.6667, 0.4598], ["Si", 0.5, 0.1667, 0.4598], ["Si", 0.6667, 0.5, 0.4598], ["Si", 0.8333, 0.8333, 0.4598], ["Si", 0.6667, 1.0, 0.4598], ["Si", 0.8333, 0.3333, 0.4598], ["Si", 0.0, 0.6667, 0.4598], ["Si", 0.0, 0.1667, 0.4598], ["C", 0.1667, 0.6667, 0.4468], ["C", 0.3333, 0.0, 0.4468], ["C", 0.1667, 0.1667, 0.4468], ["C", 0.3333, 0.5, 0.4468], ["C", 0.5, 0.8333, 0.4468], ["C", 0.5, 0.3333, 0.4468], ["C", 0.6667, 0.6667, 0.4468], ["C", 0.8333, 0.0, 0.4468], ["C", 0.6667, 0.1667, 0.4468], ["C", 0.8333, 0.5, 0.4468], ["C", 0.0, 0.8333, 0.4468], ["C", 0.0, 0.3333, 0.4468], ["Si", 0.1667, 0.6667, 0.408], ["Si", 0.3333, 0.0, 0.408], ["Si", 0.1667, 0.1667, 0.408], ["Si", 0.3333, 0.5, 0.408], ["Si", 0.5, 0.8333, 0.408], ["Si", 0.5, 0.3333, 0.408], ["Si", 0.6667, 0.6667, 0.408], ["Si", 0.8333, 0.0, 0.408], ["Si", 0.6667, 0.1667, 0.408], ["Si", 0.8333, 0.5, 0.408], ["Si", 0.0, 0.8333, 0.408], ["Si", 0.0, 0.3333, 0.408], ["C", 1.0, 0.5, 0.3952], ["C", 0.1667, 0.8333, 0.3952], ["C", 0.0, 0.0, 0.3952], ["C", 0.1667, 0.3333, 0.3952], ["C", 0.3333, 0.6667, 0.3952], ["C", 0.3333, 0.1667, 0.3952], ["C", 0.5, 0.5, 0.3952], ["C", 0.6667, 0.8333, 0.3952], ["C", 0.5, 1.0, 0.3952], ["C", 0.6667, 0.3333, 0.3952], ["C", 0.8333, 0.6667, 0.3952], ["C", 0.8333, 0.1667, 0.3952], ["Si", 1.0, 0.5, 0.3563], ["Si", 0.1667, 0.8333, 0.3563], ["Si", 0.0, 0.0, 0.3563], ["Si", 0.1667, 0.3333, 0.3563], ["Si", 0.3333, 0.6667, 0.3563], ["Si", 0.3333, 0.1667, 0.3563], ["Si", 0.5, 0.5, 0.3563], ["Si", 0.6667, 0.8333, 0.3563], ["Si", 0.5, 1.0, 0.3563], ["Si", 0.6667, 0.3333, 0.3563], ["Si", 0.8333, 0.6667, 0.3563], ["Si", 0.8333, 0.1667, 0.3563], ["C", 0.1667, 0.6667, 0.3433], ["C", 0.3333, 0.0, 0.3433], ["C", 0.1667, 0.1667, 0.3433], ["C", 0.3333, 0.5, 0.3433], ["C", 0.5, 0.8333, 0.3433], ["C", 0.5, 0.3333, 0.3433], ["C", 0.6667, 0.6667, 0.3433], ["C", 0.8333, 0.0, 0.3433], ["C", 0.6667, 0.1667, 0.3433], ["C", 0.8333, 0.5, 0.3433], ["C", 0.0, 0.8333, 0.3433], ["C", 0.0, 0.3333, 0.3433], ["H", 0.1667, 0.6667, 0.3213], ["H", 0.3333, 0.0, 0.3213], ["H", 0.1667, 0.1667, 0.3213], ["H", 0.3333, 0.5, 0.3213], ["H", 0.5, 0.8333, 0.3213], ["H", 0.5, 0.3333, 0.3213], ["H", 0.6667, 0.6667, 0.3213], ["H", 0.8333, 0.0, 0.3213], ["H", 0.6667, 0.1667, 0.3213], ["H", 0.8333, 0.5, 0.3213], ["H", 0.0, 0.8333, 0.3213], ["H", 0.0, 0.3333, 0.3213], ["Si", 0.0014, 0.4996, 0.9996], ["Si", 0.1685, 0.8333, 0.9998], ["Si", 0.9983, 0.9953, 0.0003], ["Si", 0.1668, 0.3354, 0.9997], ["Si", 0.3351, 0.6684, 0.9998], ["Si", 0.3289, 0.1666, 0.9996], ["Si", 0.5011, 0.5001, 0.9995], ["Si", 0.6641, 0.8304, 0.9986], ["Si", 0.5012, 0.0006, 0.001], ["Si", 0.6618, 0.3316, 0.0011], ["Si", 0.8319, 0.6639, 0.9998], ["Si", 0.8322, 0.1667, 0.0], ["C", 0.1675, 0.6662, 0.0125], ["C", 0.3329, 0.0004, 0.013], ["C", 0.1628, 0.1661, 0.0126], ["C", 0.3342, 0.5009, 0.0121], ["C", 0.5002, 0.833, 0.0129], ["C", 0.4973, 0.3332, 0.0131], ["C", 0.667, 0.6663, 0.0127], ["C", 0.8315, 0.9984, 0.0118], ["C", 0.6673, 0.1676, 0.0132], ["C", 0.8327, 0.4979, 0.0124], ["C", 0.9999, 0.8307, 0.0126], ["C", 0.9996, 0.333, 0.013], ["Si", 0.167, 0.6665, 0.0515], ["Si", 0.333, 0.9999, 0.0516], ["Si", 0.1658, 0.1666, 0.0515], ["Si", 0.3335, 0.5001, 0.0514], ["Si", 0.4998, 0.8328, 0.0516], ["Si", 0.4994, 0.3335, 0.0517], ["Si", 0.6666, 0.6666, 0.0514], ["Si", 0.8327, 0.9996, 0.0513], ["Si", 0.667, 0.1669, 0.0519], ["Si", 0.8332, 0.4995, 0.0515], ["Si", 0.0, 0.8329, 0.0516], ["Si", 0.9998, 0.3331, 0.0517], ["C", 0.1667, 0.5, 0.0646], ["C", 0.3333, 0.8333, 0.0646], ["C", 0.1667, 1.0, 0.0646], ["C", 0.3333, 0.3333, 0.0646], ["C", 0.5, 0.6667, 0.0646], ["C", 0.5, 0.1667, 0.0646], ["C", 0.6667, 0.5, 0.0646], ["C", 0.8333, 0.8333, 0.0646], ["C", 0.6667, 1.0, 0.0646], ["C", 0.8333, 0.3333, 0.0646], ["C", 0.0, 0.6667, 0.0646], ["C", 0.0, 0.1667, 0.0646], ["Si", 0.1667, 0.5, 0.1035], ["Si", 0.3333, 0.8333, 0.1035], ["Si", 0.1667, 1.0, 0.1035], ["Si", 0.3333, 0.3333, 0.1035], ["Si", 0.5, 0.6667, 0.1035], ["Si", 0.5, 0.1667, 0.1035], ["Si", 0.6667, 0.5, 0.1035], ["Si", 0.8333, 0.8333, 0.1035], ["Si", 0.6667, 1.0, 0.1035], ["Si", 0.8333, 0.3333, 0.1035], ["Si", 0.0, 0.6667, 0.1035], ["Si", 0.0, 0.1667, 0.1035], ["C", 0.1667, 0.6667, 0.1165], ["C", 0.3333, 0.0, 0.1165], ["C", 0.1667, 0.1667, 0.1165], ["C", 0.3333, 0.5, 0.1165], ["C", 0.5, 0.8333, 0.1165], ["C", 0.5, 0.3333, 0.1165], ["C", 0.6667, 0.6667, 0.1165], ["C", 0.8333, 0.0, 0.1165], ["C", 0.6667, 0.1667, 0.1165], ["C", 0.8333, 0.5, 0.1165], ["C", 0.0, 0.8333, 0.1165], ["C", 0.0, 0.3333, 0.1165], ["Si", 0.1667, 0.6667, 0.1553], ["Si", 0.3333, 0.0, 0.1553], ["Si", 0.1667, 0.1667, 0.1553], ["Si", 0.3333, 0.5, 0.1553], ["Si", 0.5, 0.8333, 0.1553], ["Si", 0.5, 0.3333, 0.1553], ["Si", 0.6667, 0.6667, 0.1553], ["Si", 0.8333, 0.0, 0.1553], ["Si", 0.6667, 0.1667, 0.1553], ["Si", 0.8333, 0.5, 0.1553], ["Si", 0.0, 0.8333, 0.1553], ["Si", 0.0, 0.3333, 0.1553], ["C", 1.0, 0.5, 0.1681], ["C", 0.1667, 0.8333, 0.1681], ["C", 0.0, 0.0, 0.1681], ["C", 0.1667, 0.3333, 0.1681], ["C", 0.3333, 0.6667, 0.1681], ["C", 0.3333, 0.1667, 0.1681], ["C", 0.5, 0.5, 0.1681], ["C", 0.6667, 0.8333, 0.1681], ["C", 0.5, 1.0, 0.1681], ["C", 0.6667, 0.3333, 0.1681], ["C", 0.8333, 0.6667, 0.1681], ["C", 0.8333, 0.1667, 0.1681], ["Si", 1.0, 0.5, 0.207], ["Si", 0.1667, 0.8333, 0.207], ["Si", 0.0, 0.0, 0.207], ["Si", 0.1667, 0.3333, 0.207], ["Si", 0.3333, 0.6667, 0.207], ["Si", 0.3333, 0.1667, 0.207], ["Si", 0.5, 0.5, 0.207], ["Si", 0.6667, 0.8333, 0.207], ["Si", 0.5, 1.0, 0.207], ["Si", 0.6667, 0.3333, 0.207], ["Si", 0.8333, 0.6667, 0.207], ["Si", 0.8333, 0.1667, 0.207], ["C", 0.1667, 0.6667, 0.22], ["C", 0.3333, 0.0, 0.22], ["C", 0.1667, 0.1667, 0.22], ["C", 0.3333, 0.5, 0.22], ["C", 0.5, 0.8333, 0.22], ["C", 0.5, 0.3333, 0.22], ["C", 0.6667, 0.6667, 0.22], ["C", 0.8333, 0.0, 0.22], ["C", 0.6667, 0.1667, 0.22], ["C", 0.8333, 0.5, 0.22], ["C", 0.0, 0.8333, 0.22], ["C", 0.0, 0.3333, 0.22], ["H", 0.1667, 0.6667, 0.242], ["H", 0.3333, 0.0, 0.242], ["H", 0.1667, 0.1667, 0.242], ["H", 0.3333, 0.5, 0.242], ["H", 0.5, 0.8333, 0.242], ["H", 0.5, 0.3333, 0.242], ["H", 0.6667, 0.6667, 0.242], ["H", 0.8333, 0.0, 0.242], ["H", 0.6667, 0.1667, 0.242], ["H", 0.8333, 0.5, 0.242], ["H", 0.0, 0.8333, 0.242], ["H", 0.0, 0.3333, 0.242], ["Zn", 0.9836, 0.811, 0.6204], ["O", 0.6902, 0.849, 0.7549], ["Zn", 0.9541, 0.8485, 0.8735], ["O", 0.6622, 0.8281, 0.5988], ["O", 0.3884, 0.6641, 0.7263], ["O", 0.7125, 0.3324, 0.7454], ["Zn", 0.6602, 0.8063, 0.6678], ["Hf", 0.3582, 0.2743, 0.7668], ["O", 0.029, 0.5139, 0.7446], ["Zn", 0.6864, 0.4331, 0.7775], ["O", 0.5154, 0.2626, 0.7893], ["O", 0.7814, 0.7548, 0.8536], ["O", 0.173, 0.4819, 0.6448], ["O", 0.0082, 0.002, 0.5985], ["Zn", 0.9999, 0.8225, 0.9482], ["Zn", 0.8135, 0.7855, 0.7303], ["O", 0.0094, 0.5063, 0.5973], ["O", 0.6513, 0.4902, 0.6413], ["O", 0.8478, 0.5785, 0.7966], ["O", 0.479, 0.4631, 0.6947], ["Zn", 0.5451, 0.1349, 0.7408], ["O", 0.1164, 0.5738, 0.9064], ["Zn", 0.4373, 0.5401, 0.8248], ["Hf", 0.657, 0.1451, 0.6738], ["Zn", 0.4535, 0.276, 0.8272], ["Zn", 0.6735, 0.6604, 0.6205], ["Zn", 0.3464, 0.8532, 0.948], ["O", 0.4244, 0.2213, 0.7317], ["O", 0.5625, 0.4737, 0.842], ["O", 0.837, 0.1647, 0.5973], ["O", 0.3294, 0.3341, 0.6463], ["O", 0.8395, 0.84, 0.6448], ["O", 0.1693, 0.83, 0.9659], ["Zn", 0.2658, 0.6682, 0.816], ["O", 0.6355, 0.3101, 0.6894], ["O", 0.6709, 0.9738, 0.8166], ["Zn", 0.9995, 0.3, 0.6701], ["O", 0.4804, 0.6648, 0.6512], ["O", 0.4932, 0.503, 0.5965], ["Zn", 0.3863, 0.8426, 0.7254], ["Hf", 0.3068, 0.6525, 0.8877], ["O", 0.3309, 0.5266, 0.9167], ["Zn", 0.8337, 0.4988, 0.6444], ["O", 0.0151, 0.6811, 0.6477], ["O", 0.0051, 0.4948, 0.9657], ["O", 0.0969, 0.0609, 0.7047], ["Zn", 0.202, 0.5057, 0.7338], ["O", 0.6524, 0.3265, 0.9667], ["Zn", 0.5155, 0.3439, 0.6138], ["O", 0.0077, 0.797, 0.909], ["Zn", 0.5049, 0.6454, 0.7553], ["Zn", 0.3259, 0.5017, 0.6154], ["O", 0.3353, 0.6729, 0.5974], ["Zn", 0.5005, 0.329, 0.6642], ["O", 0.7824, 0.4152, 0.919], ["Zn", 0.1637, 0.18, 0.6214], ["O", 0.5078, 0.0069, 0.9676], ["Zn", 0.9948, 0.5429, 0.7838], ["O", 0.8025, 0.6073, 0.7161], ["Zn", 0.5597, 0.8749, 0.7841], ["O", 0.5094, 0.5093, 0.9656], ["Zn", 0.5075, 0.9817, 0.8951], ["O", 0.8312, 0.3111, 0.6463], ["Zn", 0.3657, 0.0088, 0.791], ["Zn", 0.1794, 0.7863, 0.6728], ["O", 0.434, 0.6663, 0.7936], ["O", 0.0967, 0.4826, 0.8057], ["O", 0.649, 0.8157, 0.9653], ["O", 0.4252, 0.0797, 0.83], ["Hf", 0.3314, 0.4823, 0.6725], ["O", 0.639, 0.6095, 0.9145], ["Zn", 0.6846, 0.5045, 0.9437], ["Zn", 0.1699, 0.5055, 0.9431], ["Zn", 0.8753, 0.3156, 0.7329], ["O", 0.3322, 0.1678, 0.5987], ["O", 0.1964, 0.8166, 0.7114], ["Zn", 0.7855, 0.5796, 0.8328], ["Zn", 0.7791, 0.8868, 0.828], ["O", 0.6593, 0.9875, 0.6486], ["Zn", 0.734, 0.0048, 0.7223], ["O", 0.4609, 0.9559, 0.7628], ["O", 0.3858, 0.0157, 0.9203], ["Zn", 0.5923, 0.0625, 0.8382], ["O", 0.2286, 0.0545, 0.7706], ["Zn", 0.1682, 0.9776, 0.7308], ["O", 0.8154, 0.5213, 0.8687], ["Zn", 0.9955, 0.3425, 0.618], ["Zn", 0.9585, 0.987, 0.6751], ["Zn", 0.2413, 0.9121, 0.8435], ["O", 0.1658, 0.8418, 0.598], ["O", 0.7786, 0.8833, 0.6994], ["O", 0.6677, 0.328, 0.5954], ["Zn", 0.4892, 0.8321, 0.6253], ["O", 0.145, 0.9854, 0.8658], ["Zn", 0.0824, 0.2074, 0.7239], ["Zn", 0.0524, 0.866, 0.7884], ["O", 0.0037, 0.1459, 0.6474], ["Hf", 0.6109, 0.427, 0.7187], ["O", 0.1613, 0.331, 0.5965], ["O", 0.8354, 0.6608, 0.9661], ["O", 0.5118, 0.1576, 0.6445], ["Hf", 0.516, 0.6626, 0.9381], ["O", 0.2116, 0.3408, 0.7544], ["O", 0.8413, 0.2132, 0.6975], ["O", 0.5599, 0.0157, 0.7087], ["Zn", 0.0064, 0.1582, 0.9551], ["O", 0.4831, 0.8027, 0.9113], ["O", 0.3221, 0.1705, 0.9668], ["Zn", 0.7314, 0.328, 0.883], ["O", 0.8381, 0.1726, 0.9654], ["O", 0.9338, 0.9416, 0.8026], ["O", 0.5058, 0.9986, 0.597], ["Zn", 0.2164, 0.9357, 0.8986], ["Zn", 0.8287, 0.3353, 0.9498], ["O", 0.195, 0.8109, 0.8075], ["O", 0.3164, 0.8359, 0.6438], ["O", 0.34, 0.6726, 0.965], ["Zn", 0.9993, 0.6661, 0.728], ["Zn", 0.8771, 0.0088, 0.7731], ["O", 0.9939, 0.9856, 0.9659], ["Zn", 0.4703, 0.1542, 0.9502], ["O", 0.8305, 0.6683, 0.5966], ["O", 0.3363, 0.6073, 0.849], ["O", 0.1569, 0.3869, 0.6991], ["Zn", 0.6502, 0.572, 0.8776], ["O", 0.9007, 0.1474, 0.7467], ["Zn", 0.8335, 0.9991, 0.6219], ["O", 0.5454, 0.4862, 0.756], ["O", 0.99, 0.8186, 0.75], ["Zn", 0.174, 0.3757, 0.7928], ["Zn", 0.6727, 0.1742, 0.6161], ["O", 0.1609, 0.3395, 0.9655], ["O", 0.3206, 0.3396, 0.8067], ["Zn", 0.1615, 0.6643, 0.6215], ["Zn", 0.9495, 0.5924, 0.9027], ["O", 0.6548, 0.1358, 0.8742], ["Zn", 0.3504, 0.003, 0.6204], ["O", 0.3131, 0.8402, 0.8741]]}, "definitions": "The barrier for holes is the channel's valence edge less the insulator's, and that for electrons is the insulator's conduction edge less the channel's. By our own rule, the glass's valence edge passes over one filled level for every 20 anions, which in oxides usually puts it 0.2 to 0.7 eV under the highest, and with nitrogen can put it further. Its conduction edge passes over up to as many empty levels that are spread over fewer than ten atoms.", "run_times": ["r²SCAN and HSE06 on the channel's crystal (8 atoms): 8 s on 16 vCPUs (Intel Xeon).", "melt, quench and vibrations of the glass with PET-MAD, 6 runs (134 atoms): 1,139 to 3,505 s each on 4 vCPUs (AMD EPYC, Intel Xeon).", "r²SCAN relaxation of the glass in the DFT code, 6 runs (134 atoms): 157 to 312 s each on 16 vCPUs (AMD EPYC, Intel Xeon).", "levels of the glass in the DFT code, once with HSE06 and twice with dielectric-dependent PBE0, 6 runs (134 atoms): 590 to 1,061 s each on 16 vCPUs (AMD EPYC, Intel Xeon).", "melt and quench of the insulator on the channel with PET-MAD, 10 runs (306 atoms): 820 to 2,465 s each on 16 vCPUs (AMD EPYC, Intel Xeon).", "r²SCAN relaxation of the stack in the DFT code, 10 runs (402 atoms): 261 to 783 s each on 16 vCPUs (AMD EPYC, Intel Xeon)."]}